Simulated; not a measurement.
{"formula": "Ag", "space_group": "Fm-3m", "property": "relaxed structure and ground state", "method": {"name": "r²SCAN+D4", "program": "dft", "in_general": "The crystal is relaxed with density functional theory in a plane-wave PAW code, using r²SCAN+D4, with spin. That is r²SCAN, a meta-GGA functional, with the D4 correction for dispersion forces. DFT starts from a learned potential's guess (PET-MAD or PET-OMat) where that lies near the starting structure, and from the starting structure too where the guess goes far. A few collinear magnetic orders are tried wherever a moment survives, and the relaxation keeps the starting symmetry unless such an order lowers it. All this is at 0 K, for perfectly ordered crystals, without zero-point energy, spin–orbit coupling or a Hubbard U. D4 adds an attraction between pairs of atoms, whose strength goes by their elements, their numbers of neighbours and their estimated charges, and a term for triples. For many elements the pairs' strength can change abruptly with the number of neighbours, which put steps of up to 40 meV per atom in the energies of their measured crystals as we scaled the cells. Such steps turned up with Be, Na, Mg, K, Ca, Cr, Mn, Fe, Co, Ni, Rb, Sr, Tc, Ru, Pd, In, Sn, Cs, Ba, Eu, Re, Os, Tl and Pb, though seldom with some of them. Smaller ones, of up to about 7 meV per atom, also turned up with some of the other elements, most often Mo and W."}, "structure": {"cell": {"a": 4.084}, "sites": [["Ag", "4a", 0, 0, 0]], "relaxed_in": "r²SCAN+D4", "starting_structure": "a measured one from the Crystallography Open Database", "before_relaxation": {"space_group": "Fm-3m", "cell": {"a": 4.086}, "sites": [["Ag", "4a", 0, 0, 0]]}}, "values": {"volume_Å3_per_atom": 17.03, "density_g_per_cm3": 10.52, "formation_energy_eV_per_atom": 0.0, "band_gap_eV": 0.0, "magnetic_order": "none"}, "measured": ["Measured at 293 K: a = 4.086 Å (Suh et al., Journal of Materials Science, 1988; COD 9013045). The relaxed volume is 0.1% smaller."], "notes_on_the_results": {"notes": ["Relaxed Ag: space group Fm-3m, 1 atom in the primitive cell, 17.03 Å³ per atom, 10.52 g/cm³", "Neighbours: Ag has 12 Ag at 2.89 Å [cuboctahedron].", "Formation energy: 0.000 eV per atom, from fcc Ag (space group Fm-3m).", "Magnetism: no moments. No lower state came from starting with parallel spins.", "Band gap (r²SCAN+D4): none, so it is a metal. The density of states at the Fermi level, averaged over about 0.1 eV, is 0.26 per eV per atom."]}, "run_times": {"this_calculation": ["r²SCAN+D4 single point, 3 runs (1 atom): from 2 s (8×8×8 k-mesh, spin-polarised) to 5 s (15×15×15 k-mesh, spin-polarised, light settings) on 4 vCPUs, summing to 9 s.", "r²SCAN+D4 relaxation, 2 runs (1 atom): 5 s (17×17×17 k-mesh, 5 steps) and 14 s (23×23×23 k-mesh, 4 steps) on 4 vCPUs.", "r²SCAN+D4 single point with band energies (1 atom, 14×14×14 k-mesh, bands at 376 k-points): 3 s on 4 vCPUs (AMD EPYC).", "Together these used 2.1 vCPU-minutes."]}}